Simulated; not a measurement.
{"material": "amorphous Ga₂₆Ge₂₅Se₄₉", "family": "infrared chalcogenide glasses", "design": {"base": "Se", "second": "Ga", "second_percent": 26, "third": "Ge", "third_percent": 25, "fourth": null, "fourth_percent": 0}, "nominal_atomic_percent": {"Ga": 26.0, "Ge": 25.0, "Se": 49.0}, "method": "One cell of this glass, which learned potentials quenched from the melt and DFT then relaxed. One cell's values scatter about the glass's. The melts were cooled under a load, which was chosen to bring six trial glasses near their measured densities. So fast a quench leaves more disorder than a real glass has, and the composition may really crystallise or unmix. VASP then calculated the cells in r²SCAN+rVV10 at one k-point, without spin. A cell counts as relaxed if no force is over 0.15 eV/Å. A learned potential proposes how the ions follow a strain or a field, and directions in which it slides are pinned. That can leave one cell's modulus a fifth too high. The moduli are Voigt's averages, an upper bound. Neighbours are counted within 0.4 Å of the sum of their covalent radii but not across four-membered rings, and their means are over the atoms. The mean bond length averages each kind of bond's median. The formation energy is from the elements' crystals and molecules, whose runs had their own cutoff and k-meshes, with no correction. The electrons' responses are plain r²SCAN's. The spectrum is of independent electrons on a finer mesh, with the empty bands raised by HSE06's shift. Tauc's line is fitted where α is 100,000 to 400,000 per cm. The index is at 1550 nm, from that spectrum alone. The index leaves out the defects' absorption, below the Tauc gap or under 0.25 eV in r²SCAN. A nearly gapless cell's index can be a fifth from the others'.", "check_against_measurements": {"summary": "Against measurements on chalcogenide films and glasses, this method's mean error, and its root-mean-square error in a change, were: density 3% low and 4% (32 cases, and 1 with no value); Young's modulus 14% low and 20% (32 cases); index 7% high and 11% (18 cases); dielectric constant κ 4% high and 24% (8 cases, and 2 with no value); Tauc gap 22% low and 29% (27 cases). Over amorphous materials of all sorts, they were 1% high and 2% for 50 bond lengths, and 1% high and 13% for 53 coordination numbers. Between like materials the Tauc gap did no better than predicting no change. There were too few cases to judge dielectric constant κ. No formation energy or thermal conductivity was compared.", "properties": {"density": {"bar": "met", "least_change_taken_as_resolved": "10%"}, "Young's modulus": {"bar": "missed, with an error in a change of 20%, against a bar of 13% and 44% for predicting no change", "least_change_taken_as_resolved": "22%"}, "refractive index": {"bar": "missed, with an error in a change of 11%, against a bar of 3.5% and 22% for predicting no change", "least_change_taken_as_resolved": "13%"}, "mean bond length": {"bar": "missed, with an error in a change of 2.7% among films, against a bar of 2% and 22% for predicting no change", "least_change_taken_as_resolved": "4%"}, "mean coordination number": {"bar": "missed, with an error in a change of 13% (15% among films), against a bar of 10% and 69% for predicting no change", "least_change_taken_as_resolved": "17%"}}, "failed": {"Tauc gap, between like materials": "an error in a change of 29%, against a bar of 9% and 24% for predicting no change"}}, "atoms_in_the_cell": {"Ga": 26, "Ge": 25, "Se": 49}, "density_g_per_cm3": 4.895, "youngs_modulus_gpa": 46.193, "mean_coordination": 3.3, "mean_bond_length_angstrom": 2.473, "formation_energy_ev_per_atom": -0.366, "static_dielectric_constant": 14.874, "refractive_index": 3.111, "tauc_gap_ev": 1.187, "bulk_modulus_gpa": 34.354, "shear_modulus_gpa": 18.102, "electronic_dielectric_constant": 9.184, "hse06_gap_between_levels_at_gamma_ev": 1.167, "failures": [], "structure_from_the_learned_potential": {"cubic_cell_side_angstrom": 13.725, "positions_angstrom": {"Ga": [[10.375, 1.882, 7.559], [5.589, 10.828, 6.3], [4.201, 7.005, 6.531], [8.184, 12.174, 12.944], [1.961, 11.846, 7.763], [1.574, 4.021, 9.65], [12.6, 3.929, 0.353], [4.113, 3.739, 4.284], [6.853, 6.477, 2.806], [7.314, 1.57, 12.974], [0.709, 8.393, 6.826], [12.556, 10.72, 2.518], [4.885, 9.437, 9.572], [13.538, 3.731, 6.436], [10.703, 12.721, 4.49], [7.76, 7.768, 7.757], [9.341, 5.009, 11.768], [6.668, 0.817, 3.002], [0.82, 1.159, 12.026], [3.248, 13.586, 4.406], [7.716, 1.23, 9.878], [4.07, 7.733, 13.182], [12.525, 7.153, 11.889], [13.578, 0.895, 3.173], [10.823, 1.112, 11.973], [1.408, 9.758, 10.624]], "Ge": [[1.489, 7.853, 9.112], [7.989, 6.603, 13.288], [2.179, 6.118, 2.957], [7.488, 8.42, 1.341], [13.676, 1.393, 5.569], [4.217, 10.797, 0.561], [6.733, 10.831, 0.794], [0.4, 6.026, 10.381], [10.743, 4.275, 4.036], [9.917, 8.444, 6.836], [9.706, 8.427, 2.367], [12.015, 11.389, 10.726], [1.672, 11.759, 0.707], [7.316, 4.584, 6.376], [12.147, 7.286, 6.734], [8.604, 11.188, 9.388], [6.657, 12.071, 2.949], [3.916, 4.461, 12.67], [10.381, 6.028, 2.225], [9.707, 9.422, 4.596], [12.179, 5.968, 8.839], [8.203, 2.26, 6.426], [3.552, 1.286, 10.142], [3.318, 2.51, 0.657], [8.536, 11.561, 4.467]], "Se": [[5.773, 6.242, 12.271], [4.091, 8.639, 1.63], [0.955, 3.249, 13.173], [3.765, 9.798, 11.804], [11.88, 10.426, 4.816], [12.693, 5.601, 5.004], [7.514, 3.299, 11.268], [2.42, 7.589, 5.094], [3.939, 3.816, 10.299], [8.332, 4.932, 1.322], [4.421, 11.464, 8.316], [11.29, 3.485, 12.035], [4.494, 11.439, 4.156], [12.282, 6.302, 0.576], [7.534, 5.52, 8.521], [10.012, 0.52, 9.694], [1.093, 10.624, 6.03], [3.874, 7.295, 8.971], [8.293, 6.087, 4.795], [4.714, 5.331, 2.573], [7.593, 12.034, 6.576], [3.149, 0.637, 12.584], [12.691, 13.447, 12.587], [6.056, 2.206, 1.117], [11.878, 13.103, 2.369], [2.08, 0.403, 6.502], [10.66, 10.276, 8.253], [1.078, 10.07, 2.287], [2.284, 6.226, 12.918], [6.48, 1.411, 7.878], [11.793, 0.13, 6.49], [4.859, 4.611, 6.446], [9.665, 10.753, 11.697], [1.779, 4.616, 7.351], [11.961, 3.535, 8.335], [6.098, 8.448, 5.963], [1.002, 1.657, 9.671], [10.461, 6.794, 10.408], [1.228, 12.068, 9.991], [5.018, 1.502, 4.666], [7.225, 8.977, 9.833], [13.227, 9.57, 12.148], [6.55, 13.489, 11.472], [8.669, 1.602, 4.167], [1.838, 3.748, 3.741], [12.099, 2.785, 2.368], [2.037, 0.169, 2.317], [9.336, 0.524, 0.074], [10.999, 9.788, 0.982]]}}, "structure_relaxed_by_dft": {"cubic_cell_side_angstrom": 13.651, "positions_angstrom": {"Ga": [[10.293, 1.835, 7.634], [5.556, 10.723, 6.242], [4.192, 6.957, 6.504], [8.242, 11.936, 12.884], [1.933, 11.841, 7.754], [1.556, 4.04, 9.629], [12.477, 3.865, 0.264], [4.026, 3.724, 4.26], [6.858, 6.327, 2.698], [7.147, 1.289, 12.932], [0.721, 8.377, 6.786], [12.489, 10.666, 2.474], [4.89, 9.427, 9.496], [13.373, 3.774, 6.416], [10.703, 12.594, 4.541], [7.738, 7.726, 7.732], [9.039, 5.073, 11.24], [6.627, 0.865, 3.069], [0.834, 1.179, 11.971], [3.207, 13.486, 4.415], [7.499, 1.001, 9.894], [4.073, 7.71, 13.008], [12.514, 7.214, 11.905], [13.509, 0.951, 3.141], [10.746, 1.106, 11.963], [1.499, 9.73, 10.641]], "Ge": [[1.507, 7.85, 9.088], [8.019, 6.926, 12.997], [2.153, 6.108, 2.904], [7.312, 8.353, 1.334], [13.553, 1.421, 5.553], [4.253, 10.784, 0.633], [6.765, 10.77, 0.876], [0.456, 6.033, 10.43], [10.546, 4.272, 4.018], [9.882, 8.428, 6.807], [9.57, 8.369, 2.291], [12.112, 11.404, 10.714], [1.698, 11.655, 0.702], [7.264, 4.48, 6.389], [12.094, 7.272, 6.695], [8.625, 11.183, 9.344], [6.65, 12.076, 2.957], [3.986, 4.462, 12.595], [10.313, 6.012, 2.127], [9.617, 9.294, 4.526], [12.144, 6.065, 8.853], [8.13, 2.159, 6.485], [3.535, 1.289, 10.021], [3.325, 2.477, 0.661], [8.516, 11.471, 4.444]], "Se": [[5.765, 6.267, 12.084], [4.121, 8.567, 1.567], [0.972, 3.254, 13.12], [3.82, 9.831, 11.732], [11.815, 10.27, 4.755], [12.557, 5.631, 4.93], [7.156, 2.948, 11.253], [2.432, 7.614, 5.074], [3.918, 3.804, 10.187], [8.348, 5.022, 0.99], [4.399, 11.444, 8.24], [11.126, 3.435, 11.966], [4.491, 11.361, 4.087], [12.322, 6.268, 0.64], [7.523, 5.472, 8.523], [9.89, 0.456, 9.699], [1.012, 10.656, 6.035], [3.889, 7.264, 8.939], [8.274, 5.885, 4.746], [4.674, 5.215, 2.476], [7.587, 11.856, 6.571], [3.178, 0.626, 12.499], [12.644, 13.346, 12.553], [6.034, 2.167, 1.156], [11.818, 13.041, 2.409], [2.051, 0.463, 6.496], [10.645, 10.312, 8.106], [1.097, 10.013, 2.329], [2.271, 6.201, 12.822], [6.375, 1.23, 7.819], [11.742, 0.088, 6.535], [4.806, 4.562, 6.432], [9.71, 10.593, 11.587], [1.678, 4.709, 7.318], [11.827, 3.575, 8.331], [6.113, 8.344, 5.902], [0.962, 1.669, 9.61], [10.629, 7.173, 10.342], [1.275, 12.058, 10.007], [4.948, 1.504, 4.696], [7.217, 8.988, 9.776], [13.305, 9.604, 12.23], [6.472, 13.021, 11.468], [8.657, 1.577, 4.209], [1.748, 3.752, 3.713], [12.051, 2.808, 2.357], [2.034, 0.172, 2.31], [9.245, 0.384, 0.117], [10.856, 9.818, 0.953]]}}, "run_times": ["melt and quench on a learned NEP in LAMMPS, and an anneal on PET-MAD-S 1.6, 6 runs (100 atoms): 1,034 to 1,424 s each on 4 vCPUs (AMD EPYC).", "r²SCAN+rVV10 relaxation in VASP, 6 runs (100 atoms): 292 to 895 s each on 16 vCPUs (AMD EPYC, Intel Xeon).", "r²SCAN response to a field in VASP, 4 runs (100 atoms): 1,167 to 1,825 s each on 16 vCPUs (AMD EPYC, Intel Xeon).", "r²SCAN+rVV10 force constants in VASP, 4 runs (100 atoms): 528 to 638 s each on 16 vCPUs (AMD EPYC).", "r²SCAN+rVV10 elastic constants in VASP, 6 runs (100 atoms): 518 to 795 s each on 16 vCPUs (AMD EPYC, Intel Xeon).", "HSE06 levels in VASP, 4 runs (100 atoms): 148 to 230 s each on 16 vCPUs (AMD EPYC).", "r²SCAN optical spectrum in VASP, 4 runs (100 atoms): 319 to 566 s each on 16 vCPUs (AMD EPYC)."]}